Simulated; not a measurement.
{"formula": "HfSi2", "space_group": "Cmcm", "property": "surface energy and work function", "of": {"face": "(0 2 1)", "termination": "Si, with Si at 0.35 Å and Hf at 1.04 Å beneath it as cut"}, "method": {"name": "r²SCAN on a slab", "program": "dft", "known_error": "In our r²SCAN tests, work functions were 0.2 eV too low on average and up to 0.7 (37 faces of 16 crystals), and five elements' mean surface energies within 21% of measurement; compounds' are untested."}, "notes": ["The surface stress is rough: in our test on one face of a metal, it went from 0.8 to 1.9 N/m with the mesh and the thickness.", "The cut breaks 20.1 Hf–Si (2.69 to 2.79 Å), 10.1 Si–Si (2.39 to 2.58 Å) and 3.4 Hf–Hf (3.59 Å) bonds per nm², for the two new faces together.", "The slab is bare and stoichiometric. A learned potential (PET-OMat) chose its cut and starting positions, from which r²SCAN relaxed it. A reconstruction may have been missed, and no other thickness was tried.", "The values leave out spin–orbit coupling."], "values": {"surface_energy_J_per_m2": 1.4, "work_function_eV": 4.82, "tensile_surface_stress_averaged_over_directions_N_per_m": 1.9, "outer_atoms_move_out_from_slab_middle_A": {"Si": 0.01}}, "measured": ["Measured on HfSi2 (Cmcm): work function 4.51 eV (298 K)."], "structure": {"cell": {"a": 3.652, "b": 14.605, "c": 3.643}, "sites": [["Hf", "4c", 0, 0.1058, 0.25], ["Si", "4c", 0, 0.4469, 0.25], ["Si", "4c", 0, 0.7498, 0.25]], "relaxed_in": "r²SCAN", "starting_structure": "a measured one from the Crystallography Open Database", "slab": {"atoms": 30, "thickness_A": 16.3, "surface_cell": {"a": 3.65, "b": 8.36, "gamma": 77.4}}}, "ground_state": {"method": "r²SCAN", "program": "dft", "energy_above_hull_meV_per_atom": 10, "magnetic_order": "none"}, "run_times": {"this_property": ["The learned potential PET-OMat, screening and relaxations of candidate slabs, 3 runs (at most 112 atoms): from 29 s (1 face) to 83 s (13 faces) on 16 vCPUs, summing to 2.8 min.", "r²SCAN relaxation in a fixed cell, 4 runs (cell with vacuum): from 30 s (12 atoms, 100 k-points, 3 steps) to 15 min (48 atoms, 30 k-points, 7 steps) on 16 vCPUs, summing to 22 min.", "r²SCAN single point, 6 runs: from 16 s (6 atoms, 2,160 k-points) to 1.9 min (48 atoms, 60 k-points, cell with vacuum) on 16 vCPUs, summing to 5.4 min.", "r²SCAN single point, 2 runs: 22 s (6 atoms, 2,025 k-points) and 24 s (12 atoms, 225 k-points, cell with vacuum) on 4 vCPUs (AMD EPYC).", "Together these used 8.0 vCPU-hours.", "These runs were for 4 cuts of its faces together."]}}